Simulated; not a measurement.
{"formula": "Na2SiO3", "space_group": "Cmc2_1", "property": "effective masses", "method": {"name": "r²SCAN without spin–orbit coupling or phonons, as the bare bands' conductivity masses, averaged over each edge's carriers at 300 K", "program": "The DFT code and BoltzTraP2 26.3.1", "known_error": "We have no test on bands as narrow as its holes', whose masses depend strongly on the functional, and whose real carriers often hop as small polarons, while in our tests the electrons' masses of 12 semiconductors were 8% off HSE06's."}, "notes": ["A carrier's mass is the harmonic mean over directions.", "The distance to the next band is the least at one k-point, among the states within 0.1 eV of the edge.", "Coordinates of k are in the reciprocal axes of the conventional cell.", "The remaining notes are on the crystal's structure and ground state.", "The gap in r²SCAN is typically 20 to 30% too narrow, by our tests."], "structure": {"cell": {"a": 10.514, "b": 6.064, "c": 4.795}, "sites": [["Na", "8b", 0.1654, 0.1616, 0], ["Si", "4a", 0, 0.3418, 0.4611], ["O", "4a", 0, 0.4138, 0.1223], ["O", "8b", 0.1299, 0.2116, 0.5179]], "relaxed_in": "r²SCAN", "starting_structure": "a measured one from the Crystallography Open Database"}, "values": {"electron_mass_mₑ": 0.48, "electron_masses_by_direction_mₑ": {"along b": 0.47, "along c": 0.49, "along a": 0.49}, "electron_density_of_states_mass_mₑ": 0.48, "effective_density_of_conduction_states_at_300_K_per_cm3": 8.3e+18, "conduction_bottom_at": "Γ", "distance_to_the_next_conduction_band_eV": 3.98, "hole_mass_mₑ": 4.4, "hole_masses_by_direction_mₑ": {"along c": 3.9, "along b": 4.1, "along a": 5.4}, "hole_density_of_states_mass_mₑ": 8.3, "effective_density_of_valence_states_at_300_K_per_cm3": 6e+20, "valence_top_at": "zone-boundary point k = (0, 0, 0.5)", "distance_to_the_next_valence_band_eV": 0.0}, "ground_state": {"method": "r²SCAN", "program": "dft", "energy_above_hull_meV_per_atom": 0, "magnetic_order": "none"}, "notes_on_the_results": {"notes": ["Two bands meet at the valence top."]}, "run_times": {"this_property": ["r²SCAN single point with band energies, 3 runs (12 atoms, 72 k-points): from 5 s (bands at 1 k-point) to 16 s (bands at 69 k-points) on 4 vCPUs (AMD EPYC), summing to 29 s.", "r²SCAN single point with band energies, 4 runs (12 atoms, 72 k-points): from 6 s to 12 s (both of those: bands at 320 k-points) on 16 vCPUs (AMD EPYC), summing to 39 s.", "BoltzTraP2, band interpolation and Boltzmann transport (12 atoms, 4 bands, 519 irreducible k-points): 19 s on 4 vCPUs (AMD EPYC).", "Together these used 14 vCPU-minutes."]}}